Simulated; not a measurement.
{"material": "amorphous SiO₂/largely crystalline HfO₂ with an oxide layer of 75% Sc and 25% Ga", "family": "dipole layers between amorphous silica and largely crystalline hafnia", "design": {"dopant": "Ga", "codopant": "Sc", "share": 75}, "added_cations_1e14_per_cm2": {"Ga": 1.81, "Sc": 5.44}, "method": "Learned potentials made this structure. NEP89 quenched the two films, and PET-MAD relaxed them, and then, with every mass set to 25 u, melted the middle of the stack at 5000 K, held it at 3200 K for 4.5 ps, cooled it to 1400 K in 9 ps and then to 100 K, and relaxed it. r²SCAN in our DFT code at 500 eV (PAW, Γ point, dipole correction) then relaxed it for up to 12 steps, towards 0.12 eV/Å. Atoms tagged 0 stayed where the potentials put them, and those tagged 2 moved as one body. The undoped stacks' and crystalline oxides' values were calculated beforehand in our DFT code, with the same PAW files. A threshold shift is the vacuum step of a blank, which is the same stack with a layer of HfO₂, less this stack's.", "check_against_measurements": {"summary": "This method missed its check against measured shifts twice. At first, against the stack with no layer, only three of La, Al, Y, Mg and Sc had the right sign, where four were asked. The blank was brought in after that, and Ti, Ta, Sr and three lanthanides were tried, the last with Y standing in for them in the melt. Differences between layers were then 0.32 V off (root mean square), where 0.25 was allowed and predicting no change gives 0.44. Against the blank, ten of the 11 shifts were too negative, and two of the three measured as positive weren't reproduced. The most negative shift was about twice the largest reported for it, and for the four new elements with negative measured shifts, differences were no better than predicting none. So the check supports a large change's direction, and not its size. Most measured doses are unknown, and two values are inferred from abstracts. The other elements, and the gap, thickness and energy, are unchecked.", "properties": {"threshold shift": {"bar": "missed, with differences between layers 0.32 V off, where 0.25 was allowed and predicting no change gives 0.44, and two of three measured positive shifts not reproduced", "least_change_taken_as_resolved": "0.75 V"}}}, "limits": "There is no silicon channel, gate metal or fixed charge, and the layer was put at the interface by hand. The potentials have no explicit long-range electrostatics. PET-MAD's energies favour large dipoles more than r²SCAN's do, so it probably exaggerates differences between layers. The slab's free faces can set its gap. The melt's height is fixed by an assumed volume for each oxide, which the added thickness mostly repeats.", "zero_of_the_shifts": "The blank only adds HfO₂ to HfO₂, which should shift nothing, yet its vacuum step lies 0.26 ± 0.05 V from that of the stack with no layer, for an unknown cause. So the zero of these shifts is unsure by about that much, and those from the blank were mostly more negative than the measured ones. This layer's mean shift is negative from the blank and positive from the stack with no layer, so the calculation doesn't show which way it moves a threshold.", "cells": 125, "threshold_shift_V": {"mean": -0.206, "standard_error": 0.065}, "added_thickness_angstrom": {"mean": 2.116, "standard_error": 0.027}, "slab_gap_r2SCAN_plus_HSE06_opening_eV": {"mean": 5.064, "standard_error": 0.046}, "energy_per_cation_from_crystalline_oxide_eV": {"mean": 0.262, "standard_error": 0.032}, "single_cells_shifts_V": [0.78, 0.8, -0.48, -0.3, -0.22, 0.17, -0.42, -1.2, -0.76, -1.46, -0.19, 0.03, 0.26, -0.39, 0.76, -0.34, -1.06, -1.0, 0.7, -0.2, -2.84, -1.32, -0.35, -0.6, 0.84, -0.07, 1.4, -0.88, 0.39, 0.49, 0.84, -0.77, -1.3, -0.49, 0.8, -1.58, -0.65, -0.66, -0.42, -0.47, -0.63, -0.7, -0.69, -1.48, -0.02, 0.81, -0.26, 0.18, -1.94, -0.24, -0.06, -0.64, 0.69, -0.1, 1.61, -0.78, -0.54, -0.67, 0.18, 0.05, -0.11, -0.13, -0.95, -0.64, 0.31, 0.73, -0.57, 0.03, -0.24, -0.02, -0.04, 0.54, -0.1, -0.84, 0.69, -0.32, -0.39, -0.31, -1.35, -0.14, -0.25, -0.35, 0.17, -1.64, 1.13, -1.29, 0.45, -1.37, -0.68, 0.96, -0.13, -0.79, -0.1, -0.75, 0.13, -0.36, -0.66, -0.11, -0.55, -0.1, -0.0, -0.49, 0.16, 0.08, -0.09, -0.77, -0.42, 1.3, 0.32, 0.26, -0.16, 0.87, -0.63, 0.46, -0.16, -0.04, 0.09, 0.38, 0.88, -0.43, -1.09, -0.51, 0.25, 0.39, 1.15], "report": "Means over 125 cells, each ± its standard error. Learned potentials melted, quenched and relaxed them, and r²SCAN relaxed their middles further.\nLeft out: 2 because the gap was under 0.2 eV; 1 because an atom of the melt reached an outer face.\nThreshold shift from the blank: −0.21 ± 0.06 V. Single cells scatter by 0.72 V, with quartiles of −0.64, −0.20 and +0.18 V.\nThat is a dipole of −0.08 ± 0.02 D for each added cation, counted positive where the hafnia's side is positive.\nFrom the stack with no layer, the shift would be +0.06 ± 0.07 V. The check against measurements didn't settle which zero is better. The two zeros give opposite signs here.\nFormal ionic charges on the same atoms, with no electronic screening, would give −0.71 ± 0.27 V from the blank.\nIn 4 of the cells, HSE06 at fixed atoms moves the shift by +0.02 ± 0.02 V. That isn't included.\nNo measured shift was compared for Ga.\nMeasured with Sc alone, in other stacks: −0.05 V for a whole film of its oxide, with fixed charge taken out (Adachi et al., ECS Transactions 11(4), 157, 2007).\nGa: effective coordination number 4.1, with Ga–O bonds of 1.87 Å. Of its oxygens, 40% also bind Si and 55% Hf. Its depths have a standard deviation of 2.0 Å.\nSc: effective coordination number 4.7, with Sc–O bonds of 2.07 Å. Of its oxygens, 42% also bind Si and 61% Hf. Its depths have a standard deviation of 1.9 Å.\nAgainst the stack with no layer, Si–O–Si bridges change by −2.7 ± 0.2 a cell, and oxygens on just one Si by +5.5 ± 0.4. Against the blank, whose HfO₂ itself opens about two bridges, they change by −0.7 ± 0.2 and +1.5 ± 0.4.\nThickness added to the stack with no layer: +2.12 ± 0.03 Å. The melt was held 2.14 Å taller, by an assumed 29.5 Å³ for each added cation with its oxygen, so this thickness mostly repeats an input.\nGap of the whole slab: 5.06 ± 0.05 eV, against 5.09 in the blank. It is r²SCAN's mean of 4.00 eV, plus the 1.06 eV that HSE06 adds in 4 of the cells.\nIn r²SCAN the highest filled state lies 95% on O, with 31% in the two unmelted outer layers. In r²SCAN the lowest empty state lies 40% on O, 35% on Hf, 18% on Sc, with 42% in the two unmelted outer layers. A state's shares are as our DFT code divides it among the atoms, and another division would give other shares.\nEnergy to take in a cation from Ga₂O₃ (space group 12, relaxed in r²SCAN in VASP) and Sc₂O₃ (space group 206, relaxed in r²SCAN in VASP): +0.26 ± 0.03 eV. It includes what the fast quench leaves in the glass.\nr²SCAN's root mean square force on the melted atoms was 0.16 eV/Å before it relaxed them. The largest force left in a cell has a median of 0.10 eV/Å, and is at most 1.77.", "run_times": ["melt and quench of 2 cells with the learned potential PET-MAD, 64 runs (164 atoms): 4,152 to 5,146 s each on 4 vCPUs (AMD EPYC).", "r²SCAN relaxation in our DFT code, 127 runs (164 atoms): 97 to 1,127 s each on 16 vCPUs (AMD EPYC, Intel Xeon).", "HSE06 single point in our DFT code, 4 runs (164 atoms): 407 to 981 s each on 16 vCPUs (AMD EPYC, Intel Xeon)."]}